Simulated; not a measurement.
{"formula": "VFe4Zn", "space_group": "F-43m", "property": "relaxed structure and formation energy", "method": {"name": "r²SCAN", "program": "dft", "known_error": "On magnetic metals in our tests, it missed measured formation enthalpies by 0.08 eV per atom and volumes by 2% on average. Its competing phases and elements may have used any of our builds. Put on one zero, their energies agreed within 0.13 meV per atom in nine of ten, but about one magnetic run in fifty ended in another state."}, "notes": ["A learned potential took the relaxation's first steps, and DFT finished it. No distortion of lower symmetry was looked for, except any that an order of spins or orbitals brings, so the crystal may be unstable against one.", "The hull is built from a list of measured and predicted phases of these elements, in the same method. Most of those were relaxed by a learned potential and then loosely by DFT, which in a few left the potential's cell as it was.", "In our tests the cohesive energies of 22 transition metals missed by 0.4 eV per atom on average, and a compound carries its elements' errors in proportion.", "The states at the Fermi level are averaged over about 0.1 eV.", "The formation energy is relative to bcc V, ferromagnetic bcc Fe and hcp Zn.", "Our list of phases has no other structure of this formula, so none was compared.", "r²SCAN puts the magnetic metals Cr, Fe and Co too low in energy beside many of their compounds, so one that has been made can seem unstable, most of all where that element is among its competing phases. In our tests, the formation energies of CoSb, Co₂P, Zr₂Co, HfCo₂, FeGe, FeSi and Cr₃Si lay about 0.1 to 0.2 eV per atom above measured ones, but those of Pt's alloys with Cr or Fe (CrPt₃, FePt, FePt₃ and Fe₃Pt) lay about as far below.", "r²SCAN can give a metal moments that are too large, or that the real one lacks, and can choose the wrong order."], "values": {"formation_energy_eV_per_atom": 0.024, "energy_above_hull_meV_per_atom": 114, "cohesive_energy_eV_per_atom": 4.11, "band_gap_eV": 0.0, "states_at_fermi_level_per_eV_per_atom": 0.33, "unenhanced_sommerfeld_coefficient_mJ_per_K2_per_mol_of_atoms": 0.77, "density_g_per_cm3": 7.41, "volume_Å3_per_atom": 12.69, "magnetic_order": "ferrimagnetic", "kind_of_order_is_decided_in_this_method": true, "net_moment_μB_per_formula_unit": 7.02, "dimensions_of_bonding": 3, "is_polar": false, "nearest_neighbours_Å": {"Fe–Fe": 2.36, "Fe–Zn": 2.79, "V–Fe": 2.79}, "neighbours": {"V": "12 Fe at 2.79 Å and 4 Zn at 2.91 Å", "Fe": "6 Fe (3 at 2.36 and 3 at 2.39 Å), 3 Zn at 2.79 Å and 3 V at 2.79 Å [icosahedron]", "Zn": "12 Fe at 2.79 Å and 4 V at 2.91 Å"}, "lowest_mixture_of_other_formulas": [{"formula": "VFe7", "space_group": "I4/mmm", "share_of_atoms": 0.667, "formation_energy_eV_per_atom": -0.08, "structure_is_from": "our own calculations"}, {"formula": "VZn3", "space_group": "Pm-3m", "share_of_atoms": 0.222, "formation_energy_eV_per_atom": -0.106, "structure_is_from": "the Materials Project"}, {"formula": "VFe3", "space_group": "Immm", "share_of_atoms": 0.111, "formation_energy_eV_per_atom": -0.115, "structure_is_from": "our own calculations"}], "energy_above_that_mixture_meV_per_atom": 114}, "structure": {"cell": {"a": 6.729}, "sites": [["V", "4a", 0, 0, 0], ["Fe", "16e", 0.6242, 0.6242, 0.6242], ["Zn", "4c", 0.25, 0.25, 0.25]], "relaxed_in": "r²SCAN", "before_relaxation": {"source": "a calculated one from the Alexandria database", "space_group": "F-43m", "cell": {"a": 6.664}, "sites": [["V", "4a", 0, 0, 0], ["Fe", "16e", 0.6245, 0.6245, 0.6245], ["Zn", "4c", 0.25, 0.25, 0.25]]}}, "run_times": {"relaxation_and_ground_state": ["The learned potential PET-OMat, first guess at the structure, which DFT may not use (6 atoms): 16 s on 4 vCPUs (AMD EPYC).", "r²SCAN single point (6 atoms, 5×5×5 k-mesh, spin-polarised): 14 s on 4 vCPUs (AMD EPYC).", "r²SCAN relaxation (6 atoms, 8×8×8 k-mesh, spin-polarised, 6 steps): 19 s on 4 vCPUs (AMD EPYC).", "r²SCAN relaxation (6 atoms, 8×8×8 k-mesh, spin-polarised, 6 steps): 16 s on 16 vCPUs (AMD EPYC).", "r²SCAN single point, 14 runs: from 6 s (6 atoms, 432 k-points, light settings) to 40 s (6 atoms, 1,296 k-points, spin-polarised) on 4 vCPUs (AMD EPYC), summing to 3.8 min.", "r²SCAN single point (12 atoms, 216 k-points, spin-polarised, light settings): 17 s on 16 vCPUs (AMD EPYC).", "r²SCAN single point with band energies (6 atoms, 11×11×11 k-mesh, bands at 108 k-points, spin-polarised): 20 s on 4 vCPUs (AMD EPYC).", "Together these used 28 vCPU-minutes."]}}